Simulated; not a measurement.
{"material": "amorphous SiO₂/largely crystalline HfO₂ with an oxide layer of 75% Ca and 25% Sn", "family": "dipole layers between amorphous silica and largely crystalline hafnia", "design": {"dopant": "Sn", "codopant": "Ca", "share": 75}, "added_cations_1e14_per_cm2": {"Ca": 5.44, "Sn": 1.81}, "method": "Learned potentials made this structure. NEP89 quenched the two films, and PET-MAD relaxed them, and then, with every mass set to 25 u, melted the middle of the stack at 5000 K, held it at 3200 K for 4.5 ps, cooled it to 1400 K in 9 ps and then to 100 K, and relaxed it. r²SCAN at 500 eV (PAW, Γ point, dipole correction) then relaxed it for up to 12 steps, towards 0.12 eV/Å. Atoms tagged 0 stayed where the potentials put them, and those tagged 2 moved as one body. The undoped stacks' and crystalline oxides' values were calculated beforehand in the DFT code, with the same PAW files. A threshold shift is the vacuum step of a blank, which is the same stack with a layer of HfO₂, less this stack's.", "check_against_measurements": "This method missed its check: for six elements, differences between mean shifts were 0.32 V off, where 0.25 was allowed and predicting no change gives 0.44. That supports a large change's direction, and not its size. The other quantities are unchecked. No measured shift was compared for Ca. No measured shift was compared for Sn.", "limits": "There is no silicon channel, gate metal or fixed charge, and the layer was put at the interface by hand. The potentials have no explicit long-range electrostatics. PET-MAD's energies favour large dipoles more than r²SCAN's do, so it probably exaggerates differences between layers. The slab's free faces can set its gap. The melt's height is fixed by an assumed volume for each oxide, which the added thickness mostly repeats.", "note": "This is one small glass. Its step scatters from glass to glass by 0.6 to 1.2 V, depending on the layer, so only the mean of many is a prediction. A state's shares are as the DFT code divides it among the atoms, and another division would give other shares.", "zero_of_the_shifts": "The blank only adds HfO₂ to HfO₂, which should shift nothing, yet its vacuum step lies 0.26 ± 0.05 V from that of the stack with no layer, for an unknown cause. So the zero of these shifts is unsure by about that much, and those from the blank were mostly more negative than the measured ones.", "threshold_shift_of_all_cells_V": {"mean": -0.666, "standard_error": 0.08, "cells": 123, "mean_from_the_stack_with_no_layer": -0.394}, "r2SCAN": {"vacuum_step_hafnia_less_silica_eV": -0.764, "slab_gap_eV": 2.949, "highest_filled_state_shares": {"Si": 0.0, "O": 0.94, "Hf": 0.06, "Ca": 0.0, "Sn": 0.0}, "lowest_empty_state_shares": {"Si": 0.09, "O": 0.59, "Hf": 0.01, "Ca": 0.03, "Sn": 0.27}, "threshold_shift_V": -0.93, "largest_force_left_eV_per_angstrom": 0.077, "dopants": {"Ca": {"effective_coordination_number": 4.6, "oxygen_bond_angstrom": 2.306, "share_of_its_oxygens_on_Si": 0.65, "share_of_its_oxygens_on_Hf": 0.46}, "Sn": {"effective_coordination_number": 4.9, "oxygen_bond_angstrom": 2.029, "share_of_its_oxygens_on_Si": 0.8, "share_of_its_oxygens_on_Hf": 0.2}}, "Si_O_Si_bridges": 37, "oxygens_on_one_Si": 22, "O_O_bonds": 0}, "structure_from_the_learned_potentials": {"cell_angstrom": [10.5, 10.5, 29.0], "elements": "Si O O O O O Si O O O O O Si Si O Si O O O Si O O O Si O Si Si Si O O Si Si O Si Si Si O O O Si Si O Si O O Si O O O O O Si O Si O O O O Si O Si O Si O O O O O O O O O O O O O O O Hf Hf O O O O O Hf Hf Hf Hf O O O O O O O Hf O Hf Hf O Hf O Hf Hf O O O O O Hf O O O O O O Hf O O O Hf O O Hf Hf O Hf O O Hf O Hf Hf O Hf O O O O O O Hf Hf O O Ca O O O Sn O Sn O Ca O O O Ca Ca Ca Ca", "tags": "110111110011111110000100100001110110001000001000001010101010001011100111111222121221212111212211212222212221112112122112121111122212212211122211111111111111111111", "positions_angstrom": [[2.836, 1.179, 14.44], [10.262, 5.122, 12.242], [5.498, 1.942, 7.876], [5.066, 9.94, 11.634], [8.333, 3.348, 11.906], [3.564, 7.034, 10.478], [2.341, 6.549, 9.535], [4.36, 4.121, 14.841], [8.62, 5.064, 6.777], [3.021, 6.167, 8.083], [1.927, 1.792, 15.592], [8.47, 0.909, 12.746], [5.697, 0.106, 10.286], [9.17, 4.255, 13.056], [2.219, 5.828, 12.774], [7.588, 6.043, 14.946], [8.001, 5.383, 13.463], [2.45, 4.68, 5.874], [6.457, 4.384, 8.105], [3.416, 8.642, 6.338], [3.221, 0.674, 7.516], [8.109, 5.86, 9.348], [1.993, 8.897, 7.134], [6.089, 3.212, 7.054], [8.389, 7.417, 15.248], [8.752, 9.887, 7.399], [2.376, 6.126, 6.568], [6.188, 8.374, 7.889], [5.011, 3.895, 6.051], [4.936, 4.479, 12.254], [1.318, 4.813, 11.784], [4.742, 3.362, 13.523], [9.232, 0.253, 6.099], [8.354, 1.744, 11.384], [9.785, 7.501, 16.129], [0.744, 7.982, 7.66], [3.233, 3.182, 7.869], [9.786, 8.64, 7.571], [1.173, 7.652, 9.198], [7.53, 5.58, 7.893], [8.826, 3.444, 6.678], [0.48, 1.343, 7.717], [0.002, 1.269, 6.157], [3.533, 9.895, 5.307], [1.576, 5.326, 10.25], [3.462, 3.5, 6.27], [7.404, 2.807, 6.206], [4.726, 8.61, 7.271], [8.807, 0.345, 8.718], [3.287, 2.171, 5.363], [4.106, 8.082, 13.407], [3.953, 1.818, 8.418], [1.052, 4.101, 17.51], [2.821, 0.724, 5.91], [1.593, 3.262, 11.788], [9.991, 2.781, 5.75], [4.123, 0.374, 15.067], [9.069, 2.975, 8.22], [5.484, 8.748, 12.708], [6.768, 6.92, 7.47], [9.789, 1.638, 8.777], [0.836, 6.633, 6.73], [4.997, 0.29, 16.422], [7.237, 9.408, 7.225], [6.13, 2.48, 13.59], [9.746, 1.742, 10.429], [9.766, 3.506, 14.353], [3.229, 7.18, 5.657], [1.272, 0.677, 5.396], [6.0, 6.346, 15.099], [4.276, 1.115, 9.888], [6.012, 9.3, 9.341], [1.43, 7.093, 18.082], [9.097, 5.39, 19.974], [6.033, 1.54, 16.261], [10.09, 5.347, 23.644], [2.033, 5.353, 23.683], [7.601, 3.605, 21.875], [2.333, 8.901, 18.161], [0.885, 0.097, 23.264], [3.224, 8.467, 16.287], [10.127, 3.596, 21.686], [2.034, 8.846, 23.683], [5.956, 7.312, 12.008], [4.835, 5.359, 23.625], [10.458, 0.271, 19.526], [3.465, 8.852, 22.148], [10.197, 3.621, 19.538], [2.461, 5.36, 18.4], [3.632, 8.929, 19.779], [4.836, 1.858, 23.626], [0.892, 8.911, 19.734], [10.127, 7.099, 21.687], [4.876, 7.104, 21.666], [0.989, 2.022, 19.57], [8.948, 1.874, 19.981], [8.718, 5.354, 22.171], [4.051, 0.247, 17.751], [8.718, 1.855, 22.17], [0.885, 7.099, 23.265], [7.603, 7.106, 21.875], [6.126, 0.107, 23.258], [4.835, 8.856, 23.622], [5.086, 7.633, 16.367], [0.887, 3.598, 23.265], [2.347, 0.099, 21.865], [4.875, 3.602, 21.67], [4.101, 1.82, 20.002], [9.316, 7.61, 17.716], [1.061, 5.271, 19.832], [6.128, 3.606, 23.258], [6.515, 2.979, 18.412], [3.878, 3.868, 17.974], [7.275, 5.356, 23.688], [0.082, 6.121, 15.769], [2.35, 3.602, 21.868], [10.09, 8.855, 23.642], [7.111, 0.878, 14.229], [3.71, 5.394, 20.064], [2.037, 1.848, 23.683], [6.703, 0.268, 18.654], [6.128, 7.106, 23.255], [6.197, 8.749, 19.932], [0.168, 8.729, 15.599], [5.289, 6.923, 19.577], [7.687, 8.926, 18.511], [8.422, 1.179, 15.675], [3.466, 1.851, 22.151], [7.278, 1.858, 23.693], [7.599, 0.108, 21.876], [5.107, 3.692, 19.595], [7.275, 8.858, 23.689], [3.466, 5.354, 22.15], [4.993, 10.488, 19.629], [2.347, 7.102, 21.863], [8.717, 8.857, 22.169], [8.888, 8.69, 20.053], [9.281, 3.09, 17.654], [4.097, 6.662, 17.876], [4.874, 0.105, 21.669], [10.095, 1.848, 23.639], [10.126, 0.095, 21.684], [10.362, 7.055, 19.558], [7.813, 1.648, 17.653], [6.954, 1.162, 10.619], [7.954, 4.877, 16.026], [2.348, 1.332, 11.596], [1.284, 0.043, 17.833], [6.274, 5.309, 19.764], [5.925, 9.46, 16.401], [9.96, 4.292, 16.202], [6.488, 7.389, 17.83], [4.086, 6.332, 12.268], [9.113, 0.001, 17.979], [5.722, 4.024, 16.48], [1.984, 0.122, 13.537], [6.469, 9.517, 13.716], [3.577, 2.171, 13.299], [7.129, 5.441, 11.171], [0.051, 0.424, 15.895], [2.033, 8.407, 14.357], [2.451, 2.056, 17.816]]}, "structure_after_r2SCAN": {"cell_angstrom": [10.5, 10.5, 29.0], "elements": "Si O O O O O Si O O O O O Si Si O Si O O O Si O O O Si O Si Si Si O O Si Si O Si Si Si O O O Si Si O Si O O Si O O O O O Si O Si O O O O Si O Si O Si O O O O O O O O O O O O O O O Hf Hf O O O O O Hf Hf Hf Hf O O O O O O O Hf O Hf Hf O Hf O Hf Hf O O O O O Hf O O O O O O Hf O O O Hf O O Hf Hf O Hf O O Hf O Hf Hf O Hf O O O O O O Hf Hf O O Ca O O O Sn O Sn O Ca O O O Ca Ca Ca Ca", "tags": "110111110011111110000100100001110110001000001000001010101010001011100111111222121221212111212211212222212221112112122112121111122212212211122211111111111111111111", "positions_angstrom": [[2.85, 0.852, 14.22], [10.358, 4.69, 12.022], [5.498, 1.942, 7.876], [4.967, 9.72, 11.564], [8.261, 3.115, 11.812], [3.451, 6.949, 10.535], [2.294, 6.495, 9.516], [4.361, 3.836, 14.609], [8.62, 5.064, 6.777], [3.021, 6.167, 8.083], [1.946, 1.444, 15.385], [8.523, 0.655, 12.644], [5.645, -0.022, 10.279], [9.232, 3.95, 12.887], [2.292, 5.4, 12.603], [7.674, 5.721, 14.766], [8.147, 5.147, 13.28], [2.45, 4.68, 5.874], [6.457, 4.384, 8.105], [3.416, 8.642, 6.338], [3.221, 0.674, 7.516], [8.159, 5.841, 9.321], [1.993, 8.897, 7.134], [6.089, 3.212, 7.054], [8.452, 7.103, 15.084], [8.752, 9.887, 7.399], [2.376, 6.126, 6.568], [6.188, 8.374, 7.889], [5.011, 3.895, 6.051], [4.985, 4.163, 12.046], [1.404, 4.478, 11.523], [4.741, 3.039, 13.309], [9.232, 0.253, 6.099], [8.343, 1.527, 11.324], [9.87, 7.114, 15.927], [0.744, 7.982, 7.66], [3.233, 3.182, 7.869], [9.786, 8.64, 7.571], [1.163, 7.648, 9.201], [7.53, 5.58, 7.893], [8.826, 3.444, 6.678], [0.48, 1.343, 7.717], [0.002, 1.269, 6.157], [3.533, 9.895, 5.307], [1.511, 5.214, 10.066], [3.462, 3.5, 6.27], [7.404, 2.807, 6.206], [4.726, 8.61, 7.271], [8.807, 0.345, 8.718], [3.287, 2.171, 5.363], [4.21, 7.733, 13.339], [3.953, 1.818, 8.418], [1.133, 3.691, 17.242], [2.821, 0.724, 5.91], [1.788, 2.964, 11.299], [9.991, 2.781, 5.75], [4.142, 0.041, 14.817], [9.069, 2.975, 8.22], [5.502, 8.455, 12.524], [6.768, 6.92, 7.47], [9.789, 1.638, 8.777], [0.836, 6.633, 6.73], [5.026, -0.094, 16.168], [7.237, 9.408, 7.225], [6.109, 2.134, 13.422], [9.766, 1.649, 10.419], [9.834, 3.144, 14.139], [3.229, 7.18, 5.657], [1.272, 0.677, 5.396], [6.08, 5.983, 14.818], [4.286, 1.015, 9.848], [6.02, 9.187, 9.349], [1.516, 6.676, 17.838], [9.182, 4.964, 19.716], [6.053, 1.167, 16.044], [10.17, 4.91, 23.386], [2.113, 4.916, 23.425], [7.681, 3.168, 21.617], [2.389, 8.5, 17.918], [0.965, -0.339, 23.006], [3.256, 8.077, 16.049], [10.208, 3.16, 21.428], [2.114, 8.41, 23.425], [5.938, 7.045, 11.76], [4.915, 4.922, 23.367], [10.522, -0.169, 19.279], [3.546, 8.415, 21.89], [10.281, 3.206, 19.292], [2.548, 4.942, 18.118], [3.734, 8.469, 19.497], [4.916, 1.422, 23.368], [0.992, 8.487, 19.495], [10.207, 6.662, 21.429], [4.956, 6.667, 21.408], [1.046, 1.595, 19.349], [8.991, 1.43, 19.693], [8.798, 4.918, 21.913], [4.105, -0.193, 17.506], [8.798, 1.418, 21.912], [0.966, 6.663, 23.007], [7.683, 6.67, 21.617], [6.206, -0.33, 23.0], [4.915, 8.42, 23.364], [5.121, 7.258, 16.066], [0.967, 3.162, 23.007], [2.427, -0.338, 21.607], [4.955, 3.165, 21.412], [4.177, 1.383, 19.738], [9.399, 7.168, 17.509], [1.151, 4.829, 19.568], [6.208, 3.169, 23.0], [6.578, 2.569, 18.177], [3.951, 3.426, 17.717], [7.355, 4.92, 23.43], [0.131, 5.731, 15.521], [2.43, 3.165, 21.61], [10.17, 8.418, 23.384], [7.114, 0.537, 14.086], [3.78, 4.983, 19.792], [2.117, 1.412, 23.425], [6.75, -0.182, 18.368], [6.208, 6.67, 22.997], [6.297, 8.32, 19.711], [0.256, 8.35, 15.425], [5.342, 6.515, 19.292], [7.773, 8.501, 18.285], [8.458, 0.81, 15.492], [3.547, 1.415, 21.893], [7.358, 1.421, 23.435], [7.679, -0.328, 21.618], [5.166, 3.276, 19.344], [7.355, 8.421, 23.431], [3.546, 4.917, 21.892], [5.073, 10.043, 19.381], [2.427, 6.665, 21.606], [8.797, 8.421, 21.911], [8.994, 8.283, 19.81], [9.36, 2.689, 17.416], [4.183, 6.192, 17.548], [4.954, -0.332, 21.412], [10.175, 1.412, 23.381], [10.206, -0.342, 21.426], [10.462, 6.616, 19.324], [7.885, 1.247, 17.478], [6.918, 0.99, 10.598], [8.028, 4.526, 15.813], [2.327, 0.937, 11.385], [1.341, -0.355, 17.6], [6.332, 4.91, 19.45], [5.949, 9.091, 16.028], [10.033, 3.905, 15.984], [6.509, 7.061, 17.536], [4.134, 6.004, 12.159], [9.18, -0.441, 17.729], [5.767, 3.643, 16.233], [1.993, -0.212, 13.327], [6.596, 9.182, 13.428], [3.546, 1.872, 13.082], [7.172, 5.202, 11.067], [0.082, 0.055, 15.69], [2.074, 8.091, 14.144], [2.519, 1.633, 17.616]]}, "run_times": ["melt and quench of 2 cells with the learned potential PET-MAD, 64 runs (162 atoms): 1,901 to 6,134 s each on 4 vCPUs (AMD EPYC, Intel Xeon).", "r²SCAN relaxation, 128 runs (162 atoms): 123 to 1,045 s each on 16 vCPUs (AMD EPYC, Intel Xeon).", "HSE06 single point, 4 runs (162 atoms): 644 to 1,051 s each on 16 vCPUs (Intel Xeon)."]}